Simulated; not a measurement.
{"formula": "ScPt6Sb", "space_group": "P4/mmm", "property": "Bader charges", "method": {"name": "r²SCAN, with Bader's analysis of the density", "program": "our DFT code", "known_error": "In our tests on over 100 crystals, our DFT code's and VASP's mean charges of an element differed by 0.01 e in the median, and by about 0.3 e at most, in perchlorates, where our DFT code's match a calculation with all the electrons."}, "notes": ["Sites are numbered by element in the order of the structure's list, and are given only where an element's atoms differ by 0.05 e or more.", "A Bader charge is not an oxidation state: in a salt it's usually smaller, and in an alloy it also counts how the atoms share the space.", "Our own script averages the atoms' charges, and gives any maximum of the density on a bond between two like atoms of a non-metal or metalloid to those atoms.", "Electrons between the atoms, as in an electride, count as an atom's unless the density has a maximum there.", "The values leave out spin–orbit coupling."], "structure": {"cell": {"a": 3.999, "c": 8.092}, "sites": [["Sc", "1a", 0, 0, 0], ["Pt", "1c", 0.5, 0.5, 0], ["Pt", "1d", 0.5, 0.5, 0.5], ["Pt", "4i", 0, 0.5, 0.2449], ["Sb", "1b", 0, 0, 0.5]], "relaxed_in": "r²SCAN", "starting_structure": "a calculated one from the Alexandria database"}, "values": {"mean_charges_e": {"Sc": 1.74, "Pt": -0.46, "Sb": 1.04}, "charges_of_unlike_sites_e": {"Pt1": -0.51, "Pt2": -0.41, "Pt3": -0.46}, "mean_basin_volumes_Å3": {"Sc": 9.1, "Pt": 17.5, "Sb": 15.1}}, "ground_state": {"method": "r²SCAN", "program": "our DFT code", "energy_above_hull_meV_per_atom": 60, "magnetic_order": "none"}, "run_times": {"this_property": ["Our DFT code, r²SCAN single point with Bader charges (8 atoms, 648 k-points): 23 s on 4 vCPUs (AMD EPYC)."]}}